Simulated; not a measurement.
{"formula": "HfNbZn2", "space_group": "P4/mmm", "property": "orbital make-up of the electronic states", "method": {"name": "r²SCAN, with Löwdin's projections of the states", "program": "our DFT code", "known_error": "In our tests on 61 crystals, our DFT code and VASP agreed within 0.05 eV on a centre and 1 point on a share nine times in ten, but another choice of orbitals often changes a share by 10 to 60% of itself, and typically moves a centre by 0.1 eV, or by 0.3 for an early metal's d and 0.7 for a metal's p."}, "notes": ["Our DFT code projects the states on free atoms' orbitals, made orthogonal by Löwdin's method, and our own script averages over energy, so counts and shares are approximate.", "A shell's centre is the mean energy of the middle 80% of its filled states, over all its element's atoms, and its marks are the means around their 10% and 90% points. Its count includes its share of the bonds, so a formally empty shell has one too.", "In our tests against measurement (in arXiv:1505.05245 and arXiv:2007.11150), r²SCAN put the d states of Zn and Cd 1.6 to 3.2 eV too high.", "Energies are from the Fermi level, and states are counted down to −17 eV. A shell may have gaps between its marks, so its centre is a mean and needn't be a level. Weight in a distant band can pull a mark far out, and the centre too.", "Densities of states are of both spins, and are converged to about 5%, except beside narrow peaks and in dips. Those at the Fermi level are averaged over about 0.1 eV, so beside a steep edge they take in its tail.", "The rest of the states lies in shells that aren't named, such as most elements' outer s, or in no orbital, as between the atoms. Most metals' empty p shells aren't projected on, so their neighbours' counts and shares take in part of that weight.", "These states are calculated without spin–orbit coupling, which would split Hf 5d."], "structure": {"cell": {"a": 4.138, "c": 3.911}, "sites": [["Hf", "1a", 0, 0, 0], ["Nb", "1c", 0.5, 0.5, 0], ["Zn", "2e", 0, 0.5, 0.5]], "relaxed_in": "r²SCAN", "starting_structure": "a calculated one from the Alexandria database"}, "values": {"filled_shells": {"Hf 5d": {"electrons_per_atom": 3.5, "centre_eV": -1.99, "lower_mark_eV": -5.5, "upper_mark_eV": -0.4}, "Nb 4d": {"electrons_per_atom": 4.8, "centre_eV": -1.65, "lower_mark_eV": -4.8, "upper_mark_eV": -0.4}, "Zn 3d": {"electrons_per_atom": 9.9, "centre_eV": -7.24, "lower_mark_eV": -7.5, "upper_mark_eV": -7.0}}, "states_at_the_fermi_level_per_eV_per_atom": 0.51, "mean_states_per_eV_per_atom_in_ranges_from_the_fermi_level": {"−1.5 to 0 eV": 0.85, "−0.3 to 0 eV": 0.62, "0 to 0.3 eV": 0.47, "0 to 1.5 eV": 0.44}, "shares_at_the_fermi_level_percent": {"Nb 4d": 42, "Hf 5d": 39, "Zn 3d": 1, "the rest": 17}, "states_at_the_fermi_level_per_eV_per_atom_of_its_element": {"Hf 5d": 0.81, "Nb 4d": 0.87, "Zn 3d": 0.014}}, "ground_state": {"method": "r²SCAN", "program": "our DFT code", "energy_above_hull_meV_per_atom": 52, "magnetic_order": "none"}, "notes_on_the_results": {"notes": ["Within 1.5 eV of the Fermi level the density of states, per eV and atom and averaged over about 0.1 eV, is highest (1.05) at −0.75 eV. It stays above half of that from −2.43 to −0.03 eV, which reaches beyond those 1.5 eV. Within 1.5 eV of the Fermi level it is lowest (0.37) at +1.10 eV."]}, "run_times": {"this_property": ["Our DFT code, r²SCAN single point with density of states (4 atoms, 9×9×9 k-mesh, 4,352-point k-mesh for the density of states): 20 s on 4 vCPUs (AMD EPYC)."]}}